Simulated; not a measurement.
{"formula": "LiBaCu2P2", "space_group": "P-3m1", "property": "plasma frequency and Fermi velocity", "method": {"name": "r²SCAN", "program": "The DFT code and BoltzTraP2 26.3.1", "known_error": "In our tests on 28 metals, its plasma frequencies missed the measured ones by 13% in the median and were mostly too high, most of all in the magnets Fe and FeSn, at 1.7 and 2.6 times the measured."}, "notes": ["BoltzTraP2 interpolated the bands from 234 irreducible k-points. The sums over the Fermi surface are at 300 K, without spin–orbit coupling. The plasma frequency is Drude's, unscreened. All electrons are taken to have one mean free path λ, which isn't calculated. Correlations that make electrons heavier are left out."], "structure": {"cell": {"a": 4.055, "c": 7.434}, "sites": [["Li", "1a", 0, 0, 0], ["Ba", "1b", 0, 0, 0.5], ["Cu", "2d", "1/3", "2/3", 0.1374], ["P", "2d", "1/3", "2/3", 0.8021]], "relaxed_in": "r²SCAN", "starting_structure": "a calculated one, made by putting other elements into a structure from the Materials Project or the Crystallography Open Database and relaxing it with the learned potential PET-OMat"}, "values": {"plasma_frequency_eV": 3.51, "rms_fermi_velocity_1e5_m_per_s": 4.52, "resistivity_times_mean_free_path_1e-16_ohm_m2": 19.2, "lowest_plasma_frequency_eV": 2.94, "highest_plasma_frequency_eV": 3.77, "resistivity_times_mean_free_path_along_best_axis_1e-16_ohm_m2": 17.3, "resistivity_times_mean_free_path_along_worst_axis_1e-16_ohm_m2": 24.7}, "ground_state": {"method": "r²SCAN", "program": "dft", "energy_above_hull_meV_per_atom": 21, "magnetic_order": "none"}, "notes_on_the_results": {"notes": ["The plasma frequency is 3.77 eV in the ab plane and 2.94 along c, with a root mean square of 3.51. On their own k-mesh, these sums have 0.41 states per eV and atom at the Fermi level.", "The resistivity times λ is 17.3 × 10⁻¹⁶ Ω m² in the ab plane and 24.7 along c, with a harmonic mean of 19.2."]}, "run_times": {"this_property": ["r²SCAN single point with band energies, 2 runs (6 atoms, 450 k-points): 23 s (bands at 101 k-points) and 35 s (bands at 234 k-points) on 4 vCPUs (Intel Xeon).", "r²SCAN single point with band energies (6 atoms, 450 k-points, bands at 320 k-points): 11 s on 16 vCPUs (Intel Xeon).", "BoltzTraP2, band interpolation and Boltzmann transport, 2 runs (6 atoms, 5 bands): 6 s (234 irreducible k-points) and 9 s (101 irreducible k-points) on 4 vCPUs (Intel Xeon).", "Together these used 7.8 vCPU-minutes."]}}